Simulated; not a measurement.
{"formula": "YOF", "space_group": "Pbca", "property": "large polarons", "method": {"name": "r²SCAN, by Fröhlich's model and Feynman's solution of it, from the band masses, the Born charges and the vibrations at Γ", "program": "dft", "known_error": "In our tests on six simple semiconductors and halides, the electrons' coupling lay within 20% of the value that follows from measurements in five (listed by Devreese, arXiv:cond-mat/0004497) and was half of it in CuCl (whose measured phonon we took from memory), and holes, edges of d or f bands and compounds of Pb, Bi or Po weren't tested."}, "notes": ["Masses are in electron masses, at the polar phonons' energy from each band edge, and α is the Fröhlich coupling. The model leaves out short-range forces, which can trap a carrier whatever its α.", "Here k is in the reciprocal vectors of the cell that is given.", "The remaining notes are on the crystal's structure and ground state.", "The gap in r²SCAN is typically 20 to 30% too narrow, by our tests."], "caution": "Some of these results are doubtful; see the notes after them.", "structure": {"cell": {"a": 5.427, "b": 10.813, "c": 10.738}, "sites": [["Y", "8c", 0.2115, 0.0139, 0.1257], ["Y", "8c", 0.2407, 0.2367, 0.3758], ["O", "8c", 0.0078, 0.6321, 0.5048], ["O", "8c", 0.019, 0.625, 0.2419], ["F", "8c", 0.0084, 0.6161, 0.9922], ["F", "8c", 0.0118, 0.1253, 0.742]], "relaxed_in": "r²SCAN", "starting_structure": "a calculated one from the Open Quantum Materials Database"}, "values": {"electron_frohlich_coupling": 4.5, "electron_polaron_binding_meV": 318, "electron_polaron_mass_m_e": 6.8, "hole_frohlich_coupling": null, "hole_polaron_binding_meV": null, "hole_polaron_mass_m_e": null, "mean_longitudinal_polar_phonon_meV": 66}, "ground_state": {"method": "r²SCAN", "program": "dft", "energy_above_hull_meV_per_atom": 23, "magnetic_order": "none"}, "notes_on_the_results": {"notes": ["ε∞ is 3.27 and ε₀ is 13.1, and 1/ε∞ − 1/ε₀, as a mean over directions, is 0.229. The longitudinal polar modes that screen most lie between 46 and 74 meV.", "Electrons, at Γ: the conductivity mass is 2.2, and α uses ⟨√m⟩² = 1.9. Summed over the polar modes, α is 4.50, and with a mean phonon of 66 meV the length √(ħ/2mω) is 5.6 Å. The polaron is bound by 318 meV, and its mass is 6.8. So heavy a carrier, with so short a length, may really be a small polaron, which this model doesn't describe.", "Holes, at the zone-boundary point k = (0, 0.5, 0): by our interpolation, one of their bands is flat, or curves the other way, in some direction, so no mass is given, and the model isn't applied.", "Each band within 0.12 eV of an edge is calculated out to 0.4 Å⁻¹ from it, and interpolated smoothly between the calculated directions. The conductivity mass is from the carriers' mean squared speed in those bands, by Boltzmann's weights. Their kT is set to two fifths of the phonons' energy, so that a parabolic band's current would be carried at that energy.", "For the coupling and the range of masses, a band is taken as a parabola in each direction, which understates α and the polaron's mass where it flattens further out. Where it doesn't reach the phonons' energy, the parabola is fitted where it comes nearest to that, and is rough. In the coupling, a split-off band counts by its Boltzmann factor at 300 K, or is left out if it's over 0.04 eV away and flat in some direction. A polaron's mass is the conductivity mass times the factor that Feynman's whole solution gives for the ellipsoid that best fits its band.", "The remaining notes are on the crystal's structure and ground state.", "The crystal lies 23 meV per atom above another structure of this formula, a measured one (COD 2106385) in space group R-3m."]}, "run_times": {"this_property": ["r²SCAN DFPT Γ-point phonons, permittivity and Born charges with their ground state (48 atoms, 24 k-points, further k-points of its own for the field's response): 3.3 min on 16 vCPUs (AMD EPYC).", "r²SCAN single point with band energies, 2 runs (48 atoms, 24 k-points, bands at 56 k-points): 28 s each on 16 vCPUs (AMD EPYC).", "r²SCAN single point with band energies (48 atoms, 24 k-points, bands at 169 k-points): 2.6 min on 16 vCPUs (Intel Xeon).", "Together these used 1.8 vCPU-hours."]}}